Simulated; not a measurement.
{"series": "Permittivity and gap: perovskite AScO₃, as a (111) film at 0% biaxial strain", "what_changes": "A", "about": "These values are gathered from the members' own records, and the series may have further members that aren't given here. A pair of members is compared in the methods that have both. The methods disagree on it if two put it in opposite orders, each by more than any stated margin, and it's otherwise too close to tell if one is within that margin. Signs are counted likewise. A percentage is null where the mean size is within the margin. Agreement between methods doesn't show that they're right.", "quantities": [{"quantity": "1000 over the static permittivity normal to the film", "methods_and_checks": ["DFT in VASP at 0 K, in small ordered cells, from structures that the learned potential PET-MAD proposed. Each functional has its own relaxations. A ferroelectric cell's permittivity is that of one frozen domain. So a dopant or strain that makes it more polar can lower it here, and yet raise it at room temperature, by bringing the Curie point nearer. No such permittivity has a check against measurements. Of the checks against measurements that bear on such cells, r²SCAN+rVV10 passed 2 and missed 1, as the members' records say."], "members": [{"member": "Gd", "note": "Its own record lists a doubt.", "r²SCAN+rVV10": 38.5, "PBEsol": 36.5, "LDA": 40.1}, {"member": "La", "note": "Its own record lists a doubt.", "r²SCAN+rVV10": 33.7, "PBEsol": 32.0, "LDA": 34.0}], "agreement": {"margin": 0.5, "all methods": {"on_each_member's_sign": {"agree": 2, "disagree": 0}, "on_each_pair's_order": {"agree": 1, "disagree": 0}}, "PBEsol against r²SCAN+rVV10": {"on_each_member's_sign": {"agree": 2, "disagree": 0}, "on_each_pair's_order": {"agree": 1, "disagree": 0}, "mean_difference": -1.85, "mean_absolute_difference_as_percent_of_the_mean_size": 5.1, "mean_absolute_difference_in_changes_between_members_as_percent_of_their_mean_size": 6.2}, "LDA against r²SCAN+rVV10": {"on_each_member's_sign": {"agree": 2, "disagree": 0}, "on_each_pair's_order": {"agree": 1, "disagree": 0}, "mean_difference": 0.95, "mean_absolute_difference_as_percent_of_the_mean_size": 2.6, "mean_absolute_difference_in_changes_between_members_as_percent_of_their_mean_size": 27.1}}}, {"quantity": "1000 over the mean static permittivity", "methods_and_checks": ["DFT in VASP at 0 K, in small ordered cells, from structures that the learned potential PET-MAD proposed. Each functional has its own relaxations. A ferroelectric cell's permittivity is that of one frozen domain. So a dopant or strain that makes it more polar can lower it here, and yet raise it at room temperature, by bringing the Curie point nearer. No such permittivity has a check against measurements. Of the checks against measurements that bear on such cells, r²SCAN+rVV10 passed 2 and missed 1, as the members' records say."], "members": [{"member": "Gd", "note": "Its own record lists a doubt.", "r²SCAN+rVV10": 36.0, "PBEsol": 34.0, "LDA": 37.3}, {"member": "La", "note": "Its own record lists a doubt.", "r²SCAN+rVV10": 32.9, "PBEsol": 30.8, "LDA": 33.0}], "agreement": {"margin": 0.5, "all methods": {"on_each_member's_sign": {"agree": 2, "disagree": 0}, "on_each_pair's_order": {"agree": 1, "disagree": 0}}, "PBEsol against r²SCAN+rVV10": {"on_each_member's_sign": {"agree": 2, "disagree": 0}, "on_each_pair's_order": {"agree": 1, "disagree": 0}, "mean_difference": -2.05, "mean_absolute_difference_as_percent_of_the_mean_size": 6.0, "mean_absolute_difference_in_changes_between_members_as_percent_of_their_mean_size": 3.2}, "LDA against r²SCAN+rVV10": {"on_each_member's_sign": {"agree": 2, "disagree": 0}, "on_each_pair's_order": {"agree": 1, "disagree": 0}, "mean_difference": 0.7, "mean_absolute_difference_as_percent_of_the_mean_size": 2.0, "mean_absolute_difference_in_changes_between_members_as_percent_of_their_mean_size": 38.7}}}, {"quantity": "the permittivity between fields of ±1 MV/cm normal to the film", "methods_and_checks": ["DFT in VASP at 0 K, in small ordered cells, from structures that the learned potential PET-MAD proposed. Each functional has its own relaxations. For such cells it has no check against measurements."], "members": [{"member": "Gd", "note": "Its own record lists a doubt.", "r²SCAN+rVV10": 25.9, "PBEsol": 27.3, "LDA": 24.9}, {"member": "La", "note": "Its own record lists a doubt.", "r²SCAN+rVV10": 29.6, "PBEsol": 31.4, "LDA": 29.5}], "agreement": {"margin": 0.9, "all methods": {"on_each_member's_sign": {"agree": 2, "disagree": 0}, "on_each_pair's_order": {"agree": 1, "disagree": 0}}, "PBEsol against r²SCAN+rVV10": {"on_each_member's_sign": {"agree": 2, "disagree": 0}, "on_each_pair's_order": {"agree": 1, "disagree": 0}, "mean_difference": 1.6, "mean_absolute_difference_as_percent_of_the_mean_size": 5.8, "mean_absolute_difference_in_changes_between_members_as_percent_of_their_mean_size": 10.8}, "LDA against r²SCAN+rVV10": {"on_each_member's_sign": {"agree": 2, "disagree": 0}, "on_each_pair's_order": {"agree": 1, "disagree": 0}, "mean_difference": -0.55, "mean_absolute_difference_as_percent_of_the_mean_size": 2.0, "mean_absolute_difference_in_changes_between_members_as_percent_of_their_mean_size": 24.3}}}, {"quantity": "the gap, in eV", "methods_and_checks": ["DFT in VASP at 0 K, in small ordered cells, from structures that the learned potential PET-MAD proposed. Each functional has its own relaxations, but for the hybrids and any G₀W₀, which are on the r²SCAN+rVV10 structures. Of the checks against measurements that bear on such cells, HSE06 passed 1 and missed none, as the members' records say."], "members": [{"member": "Gd", "note": "Its own record lists a doubt.", "r²SCAN+rVV10": 4.87, "PBEsol": 4.31, "LDA": 4.3, "HSE06": 6.13, "dielectric-dependent hybrid": 6.43}, {"member": "La", "note": "Its own record lists a doubt.", "r²SCAN+rVV10": 4.46, "PBEsol": 3.88, "LDA": 3.85, "HSE06": 5.82, "dielectric-dependent hybrid": 6.02}], "agreement": {"margin": 0.02, "all methods": {"on_each_member's_sign": {"agree": 2, "disagree": 0}, "on_each_pair's_order": {"agree": 1, "disagree": 0}}, "PBEsol against r²SCAN+rVV10": {"on_each_member's_sign": {"agree": 2, "disagree": 0}, "on_each_pair's_order": {"agree": 1, "disagree": 0}, "mean_difference": -0.57, "mean_absolute_difference_as_percent_of_the_mean_size": 12.2, "mean_absolute_difference_in_changes_between_members_as_percent_of_their_mean_size": 4.9}, "LDA against r²SCAN+rVV10": {"on_each_member's_sign": {"agree": 2, "disagree": 0}, "on_each_pair's_order": {"agree": 1, "disagree": 0}, "mean_difference": -0.59, "mean_absolute_difference_as_percent_of_the_mean_size": 12.6, "mean_absolute_difference_in_changes_between_members_as_percent_of_their_mean_size": 9.8}, "HSE06 against r²SCAN+rVV10": {"on_each_member's_sign": {"agree": 2, "disagree": 0}, "on_each_pair's_order": {"agree": 1, "disagree": 0}, "mean_difference": 1.31, "mean_absolute_difference_as_percent_of_the_mean_size": 28.1, "mean_absolute_difference_in_changes_between_members_as_percent_of_their_mean_size": 24.4}, "dielectric-dependent hybrid against r²SCAN+rVV10": {"on_each_member's_sign": {"agree": 2, "disagree": 0}, "on_each_pair's_order": {"agree": 1, "disagree": 0}, "mean_difference": 1.56, "mean_absolute_difference_as_percent_of_the_mean_size": 33.4, "mean_absolute_difference_in_changes_between_members_as_percent_of_their_mean_size": 0.0}}}]}